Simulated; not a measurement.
{"material": "amorphous SiO₂/largely crystalline HfO₂ with an oxide layer of 75% Sr and 25% Lu", "family": "dipole layers between amorphous silica and largely crystalline hafnia", "design": {"dopant": "Sr", "codopant": "Lu", "share": 25}, "added_cations_1e14_per_cm2": {"Lu": 1.81, "Sr": 5.44}, "method": "Learned potentials made this structure. NEP89 quenched the two films, and PET-MAD relaxed them, and then, with every mass set to 25 u, melted the middle of the stack at 5000 K, held it at 3200 K for 4.5 ps, cooled it to 1400 K in 9 ps and then to 100 K, and relaxed it. r²SCAN at 500 eV (PAW, Γ point, dipole correction) then relaxed it for up to 12 steps, towards 0.12 eV/Å. Atoms tagged 0 stayed where the potentials put them, and those tagged 2 moved as one body. The undoped stacks' and crystalline oxides' values were calculated beforehand in the DFT code, with the same PAW files. A threshold shift is the vacuum step of a blank, which is the same stack with a layer of HfO₂, less this stack's.", "check_against_measurements": "This method missed its check: for six elements, differences between mean shifts were 0.32 V off, where 0.25 was allowed and predicting no change gives 0.44. That supports a large change's direction, and not its size. The other quantities are unchecked. No measured shift was compared for Lu. Measured with Sr alone, in other stacks: the most negative of five caps of unknown dose (Kirsch et al., Applied Physics Letters, 2008), whose shifts were 0.25 to 0.6 V in size (Sivasubramani et al., VLSI Symposium 2007).", "limits": "There is no silicon channel, gate metal or fixed charge, and the layer was put at the interface by hand. The potentials have no explicit long-range electrostatics. PET-MAD's energies favour large dipoles more than r²SCAN's do, so it probably exaggerates differences between layers. The slab's free faces can set its gap. The melt's height is fixed by an assumed volume for each oxide, which the added thickness mostly repeats.", "note": "This is one small glass. Its step scatters from glass to glass by 0.6 to 1.2 V, depending on the layer, so only the mean of many is a prediction. A state's shares are as the DFT code divides it among the atoms, and another division would give other shares.", "zero_of_the_shifts": "The blank only adds HfO₂ to HfO₂, which should shift nothing, yet its vacuum step lies 0.26 ± 0.05 V from that of the stack with no layer, for an unknown cause. So the zero of these shifts is unsure by about that much, and those from the blank were mostly more negative than the measured ones.", "threshold_shift_of_all_cells_V": {"mean": -1.041, "standard_error": 0.085, "cells": 128, "mean_from_the_stack_with_no_layer": -0.776}, "r2SCAN": {"vacuum_step_hafnia_less_silica_eV": -0.708, "slab_gap_eV": 3.921, "highest_filled_state_shares": {"O": 0.92, "Si": 0.0, "Hf": 0.05, "Sr": 0.02, "Lu": 0.0}, "lowest_empty_state_shares": {"O": 0.62, "Si": 0.08, "Hf": 0.03, "Sr": 0.21, "Lu": 0.06}, "threshold_shift_V": -0.793, "largest_force_left_eV_per_angstrom": 0.324, "dopants": {"Lu": {"effective_coordination_number": 5.61, "oxygen_bond_angstrom": 2.235, "share_of_its_oxygens_on_Si": 1.0, "share_of_its_oxygens_on_Hf": 0.0}, "Sr": {"effective_coordination_number": 5.13, "oxygen_bond_angstrom": 2.545, "share_of_its_oxygens_on_Si": 0.74, "share_of_its_oxygens_on_Hf": 0.41}}, "Si_O_Si_bridges": 40, "oxygens_on_one_Si": 17, "O_O_bonds": 0}, "structure_from_the_learned_potentials": {"cell_angstrom": [10.5, 10.5, 29.0], "elements": "O Si O O O O Si O O O Si O O O Si O O Si O Si O Si O O O Si O Si Si O Si Si O O O O Si O O O O O Si O O O O O Si Si Si Si O O O O O O O O Si O O Si Si Si O O Si O Si O O Hf O Hf Hf Hf Hf O Hf O Hf Hf O O Hf O Hf O Hf O Hf O O Hf O O O Hf O Hf O O O O O O O O O O Hf O O O O O O O O O O O Hf Hf Hf O Hf O O Hf O O O O Hf O Hf O Hf O O O O O O O O Sr Sr O Lu Sr Sr O O Sr Lu O Sr", "tags": "01010000100110100100010101110100001000111101111011010101101111101001001111221122122112121211222211111221222112212122211112221221111212111222212111111111111111111", "positions_angstrom": [[2.121, 7.28, 5.156], [6.209, 8.894, 9.889], [10.264, 1.556, 7.891], [7.526, 0.373, 12.79], [2.691, 8.242, 7.645], [8.355, 8.876, 6.71], [4.831, 10.38, 6.04], [0.05, 10.174, 5.93], [8.31, 2.012, 10.794], [6.27, 8.581, 8.278], [0.687, 0.964, 6.667], [3.756, 10.08, 12.203], [1.223, 2.408, 9.873], [10.127, 7.461, 5.527], [1.572, 6.611, 11.224], [0.096, 8.623, 7.943], [5.405, 4.219, 6.306], [6.069, 4.542, 9.635], [1.073, 3.748, 7.496], [0.381, 2.865, 8.65], [3.674, 9.359, 5.461], [8.363, 3.63, 10.17], [3.021, 3.514, 5.633], [7.364, 5.005, 10.625], [0.8, 4.905, 5.172], [6.102, 6.599, 16.365], [9.497, 6.946, 18.164], [8.837, 9.86, 13.065], [0.868, 6.426, 5.74], [9.595, 4.098, 11.419], [1.425, 3.586, 5.92], [3.498, 0.993, 8.262], [4.831, 1.484, 5.566], [4.603, 10.494, 7.632], [6.547, 10.491, 10.297], [6.742, 6.724, 6.549], [9.913, 8.779, 6.481], [4.023, 2.496, 7.864], [1.449, 0.878, 11.902], [5.931, 2.114, 11.93], [0.559, 0.079, 16.401], [9.828, 0.037, 14.169], [6.857, 8.356, 6.792], [4.858, 4.136, 10.633], [2.658, 7.609, 11.994], [9.534, 3.692, 9.024], [6.986, 3.332, 9.071], [1.055, 6.288, 7.358], [4.041, 8.5, 11.776], [9.887, 5.248, 12.564], [1.317, 7.613, 8.248], [9.805, 0.824, 15.613], [0.813, 2.128, 5.517], [10.285, 2.322, 15.419], [2.126, 0.716, 7.41], [3.279, 0.677, 9.834], [4.668, 4.181, 13.308], [6.137, 9.443, 5.796], [0.124, 6.609, 11.981], [1.36, 7.425, 9.818], [2.975, 0.811, 11.452], [2.093, 5.113, 11.158], [5.07, 7.805, 12.789], [5.452, 5.758, 6.919], [7.076, 1.108, 11.377], [3.242, 7.932, 6.128], [4.287, 6.706, 6.312], [4.627, 8.577, 10.272], [4.372, 2.923, 6.321], [5.309, 5.519, 8.526], [4.8, 3.286, 12.012], [7.147, 7.966, 10.779], [4.481, 1.998, 19.377], [7.871, 5.72, 18.529], [2.562, 3.327, 21.823], [4.313, 4.742, 22.309], [4.21, 5.694, 18.426], [9.631, 3.094, 19.675], [4.312, 9.989, 22.322], [6.067, 5.854, 22.029], [6.041, 8.472, 19.68], [9.561, 3.324, 21.827], [0.812, 4.739, 22.309], [2.596, 8.26, 19.723], [2.564, 4.396, 18.106], [2.562, 0.602, 22.026], [9.57, 8.228, 19.779], [4.311, 8.615, 23.794], [0.807, 0.398, 18.538], [7.808, 3.366, 23.782], [4.136, 0.381, 18.164], [6.075, 4.576, 18.365], [9.563, 2.073, 23.411], [2.562, 8.575, 21.839], [4.309, 3.37, 23.78], [0.814, 9.987, 22.322], [0.858, 1.904, 20.018], [7.719, 7.196, 19.948], [9.664, 1.61, 18.258], [0.854, 5.795, 18.22], [6.105, 9.989, 18.12], [7.814, 4.739, 22.312], [0.812, 6.173, 23.84], [7.814, 9.739, 20.144], [4.313, 0.93, 23.839], [6.06, 3.329, 21.825], [6.06, 8.577, 21.839], [0.806, 4.42, 20.071], [7.901, 4.426, 20.202], [0.813, 0.929, 23.841], [0.815, 3.368, 23.78], [8.293, 0.453, 16.238], [2.563, 7.32, 23.418], [4.208, 4.442, 20.174], [7.818, 6.173, 23.842], [9.562, 0.596, 22.031], [6.065, 0.602, 22.028], [0.83, 7.164, 19.866], [9.518, 4.411, 18.132], [9.504, 9.48, 11.711], [0.798, 9.673, 20.197], [9.564, 5.852, 22.024], [9.561, 8.573, 21.837], [4.312, 6.174, 23.838], [6.028, 3.225, 19.786], [7.811, 9.987, 22.324], [6.063, 2.077, 23.409], [6.078, 7.196, 17.936], [2.519, 3.073, 19.641], [7.539, 1.978, 19.431], [2.383, 1.671, 18.035], [2.563, 2.078, 23.408], [4.345, 9.714, 20.125], [2.561, 5.854, 22.024], [4.408, 7.175, 19.883], [2.532, 9.624, 18.233], [8.006, 0.352, 18.342], [7.813, 0.928, 23.844], [9.564, 7.32, 23.418], [0.813, 8.615, 23.794], [6.064, 7.322, 23.42], [4.713, 5.717, 16.39], [7.808, 8.614, 23.796], [0.628, 6.095, 16.288], [8.581, 5.692, 13.383], [4.328, 0.682, 16.245], [0.482, 4.435, 13.469], [3.415, 2.336, 11.965], [5.982, 7.625, 15.167], [6.14, 10.037, 15.021], [9.881, 8.162, 15.981], [8.163, 8.627, 13.895], [7.173, 7.18, 12.686], [3.749, 6.151, 14.162], [9.453, 4.499, 15.51], [7.543, 5.83, 16.428], [2.612, 6.929, 18.134], [0.039, 0.03, 10.065], [1.279, 3.257, 11.795], [9.576, 9.526, 18.241], [2.283, 1.892, 15.641]]}, "structure_after_r2SCAN": {"cell_angstrom": [10.5, 10.5, 29.0], "elements": "O Si O O O O Si O O O Si O O O Si O O Si O Si O Si O O O Si O Si Si O Si Si O O O O Si O O O O O Si O O O O O Si Si Si Si O O O O O O O O Si O O Si Si Si O O Si O Si O O Hf O Hf Hf Hf Hf O Hf O Hf Hf O O Hf O Hf O Hf O Hf O O Hf O O O Hf O Hf O O O O O O O O O O Hf O O O O O O O O O O O Hf Hf Hf O Hf O O Hf O O O O Hf O Hf O Hf O O O O O O O O Sr Sr O Lu Sr Sr O O Sr Lu O Sr", "tags": "01010000100110100100010101110100001000111101111011010101101111101001001111221122122112121211222211111221222112212122211112221221111212111222212111111111111111111", "positions_angstrom": [[2.121, 7.28, 5.156], [6.088, 8.755, 9.892], [10.264, 1.556, 7.891], [7.591, 0.126, 12.652], [2.691, 8.242, 7.645], [8.355, 8.876, 6.71], [4.831, 10.38, 6.04], [0.05, 10.174, 5.93], [8.313, 1.875, 10.651], [6.27, 8.581, 8.278], [0.687, 0.964, 6.667], [3.817, 10.139, 12.252], [1.257, 2.427, 9.859], [10.127, 7.461, 5.527], [1.536, 6.667, 11.283], [0.096, 8.623, 7.943], [5.405, 4.219, 6.306], [6.067, 4.434, 9.511], [1.073, 3.748, 7.496], [0.381, 2.865, 8.65], [3.674, 9.359, 5.461], [8.365, 3.529, 10.119], [3.021, 3.514, 5.633], [7.25, 4.81, 10.679], [0.8, 4.905, 5.172], [5.976, 5.633, 15.996], [9.251, 5.987, 17.817], [8.642, 9.301, 12.663], [0.868, 6.426, 5.74], [9.549, 3.999, 11.376], [1.425, 3.586, 5.92], [3.498, 0.993, 8.262], [4.831, 1.484, 5.566], [4.603, 10.494, 7.632], [6.491, 10.336, 10.277], [6.742, 6.724, 6.549], [9.913, 8.779, 6.481], [4.023, 2.496, 7.864], [1.57, 0.978, 11.988], [6.045, 2.015, 11.876], [0.377, -0.866, 16.051], [9.77, -0.9, 13.816], [6.857, 8.356, 6.792], [4.828, 3.813, 10.345], [2.423, 7.862, 11.987], [9.557, 3.706, 9.009], [7.086, 3.344, 8.901], [1.055, 6.288, 7.358], [3.916, 8.54, 11.777], [9.864, 5.098, 12.556], [1.317, 7.613, 8.248], [9.648, -0.111, 15.252], [0.813, 2.128, 5.517], [10.134, 1.39, 15.03], [2.126, 0.716, 7.41], [3.322, 0.757, 9.869], [5.192, 4.452, 12.877], [6.137, 9.443, 5.796], [0.091, 6.487, 12.016], [1.325, 7.303, 9.8], [3.094, 0.889, 11.496], [2.286, 5.259, 11.41], [4.835, 7.74, 12.802], [5.452, 5.758, 6.919], [7.125, 0.934, 11.304], [3.242, 7.932, 6.128], [4.287, 6.706, 6.312], [4.46, 8.6, 10.256], [4.372, 2.923, 6.321], [5.309, 5.519, 8.526], [5.006, 3.256, 11.851], [6.812, 7.637, 10.735], [4.278, 1.04, 18.996], [7.659, 4.755, 18.187], [2.362, 2.331, 21.446], [4.113, 3.745, 21.932], [3.984, 4.72, 18.045], [9.435, 2.13, 19.296], [4.112, 8.992, 21.945], [5.867, 4.857, 21.651], [5.862, 7.507, 19.293], [9.361, 2.327, 21.45], [0.612, 3.742, 21.932], [2.401, 7.302, 19.34], [2.355, 3.455, 17.737], [2.362, -0.395, 21.649], [9.356, 7.273, 19.402], [4.111, 7.618, 23.417], [0.616, -0.564, 18.161], [7.609, 2.369, 23.404], [3.932, -0.578, 17.796], [5.843, 3.63, 17.993], [9.363, 1.076, 23.034], [2.362, 7.579, 21.462], [4.109, 2.373, 23.402], [0.614, 8.99, 21.945], [0.671, 0.936, 19.634], [7.504, 6.219, 19.625], [9.464, 0.648, 17.895], [0.636, 4.865, 17.863], [5.913, 9.048, 17.733], [7.614, 3.743, 21.935], [0.612, 5.177, 23.462], [7.626, 8.776, 19.762], [4.113, -0.066, 23.462], [5.86, 2.332, 21.448], [5.86, 7.58, 21.462], [0.6, 3.445, 19.703], [7.692, 3.447, 19.825], [0.613, -0.068, 23.463], [0.615, 2.371, 23.402], [8.137, -0.485, 15.855], [2.363, 6.324, 23.041], [3.999, 3.473, 19.802], [7.618, 5.176, 23.465], [9.362, -0.4, 21.654], [5.865, -0.395, 21.651], [0.624, 6.211, 19.489], [9.321, 3.45, 17.76], [9.306, 9.21, 11.246], [0.602, 8.703, 19.82], [9.364, 4.855, 21.647], [9.361, 7.576, 21.46], [4.113, 5.178, 23.461], [5.818, 2.262, 19.41], [7.611, 8.99, 21.947], [5.863, 1.08, 23.032], [6.022, 6.282, 17.531], [2.318, 2.103, 19.248], [7.319, 1.02, 19.034], [2.19, 0.713, 17.628], [2.364, 1.081, 23.031], [4.145, 8.74, 19.743], [2.361, 4.857, 21.646], [4.239, 6.207, 19.458], [2.339, 8.662, 17.853], [7.811, -0.606, 17.968], [7.613, -0.069, 23.467], [9.364, 6.323, 23.041], [0.613, 7.618, 23.417], [5.864, 6.326, 23.043], [4.511, 4.89, 16.009], [7.608, 7.617, 23.418], [0.383, 5.227, 15.973], [8.592, 5.459, 13.444], [4.112, -0.324, 15.87], [0.482, 4.23, 13.377], [3.566, 2.4, 12.082], [5.974, 6.65, 14.769], [5.974, 9.194, 14.675], [9.418, 7.141, 15.517], [7.803, 8.106, 13.355], [6.757, 6.431, 12.508], [3.546, 5.859, 13.962], [9.277, 3.551, 15.18], [7.345, 4.764, 16.07], [2.411, 5.984, 17.759], [0.095, 0.057, 10.104], [1.425, 3.293, 11.752], [9.372, 8.566, 17.858], [2.08, 0.718, 15.123]]}, "run_times": ["melt and quench of 2 cells with the learned potential PET-MAD, 64 runs (161 atoms): 2,335 to 5,266 s each on 4 vCPUs (AMD EPYC, Intel Xeon).", "r²SCAN relaxation, 128 runs (161 atoms): 110 to 1,275 s each on 16 vCPUs (AMD EPYC, Intel Xeon).", "HSE06 single point, 4 runs (161 atoms): 382 to 676 s each on 16 vCPUs (AMD EPYC)."]}